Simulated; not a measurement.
{"formula": "MgRhGa", "space_group": "P-62m", "property": "Bader charges", "method": {"name": "r²SCAN, with Bader's analysis of the density", "program": "our DFT code", "known_error": "In our tests on over 100 crystals, our DFT code's and VASP's mean charges of an element differed by 0.01 e in the median, and by about 0.3 e at most, in perchlorates, where our DFT code's match a calculation with all the electrons."}, "notes": ["Sites are numbered by element in the order of the structure's list, and are given only where an element's atoms differ by 0.05 e or more.", "A Bader charge is not an oxidation state: in a salt it's usually smaller, and in an alloy it also counts how the atoms share the space.", "Our own script averages the atoms' charges, and gives any maximum of the density on a bond between two like atoms of a non-metal or metalloid to those atoms.", "Electrons between the atoms, as in an electride, count as an atom's unless the density has a maximum there."], "structure": {"cell": {"a": 6.426, "c": 4.07}, "sites": [["Mg", "3f", 0.4251, 0, 0], ["Rh", "1a", 0, 0, 0], ["Rh", "2d", "1/3", "2/3", 0.5], ["Ga", "3g", 0.7529, 0, 0.5]], "relaxed_in": "r²SCAN", "starting_structure": "a calculated one from the Alexandria database"}, "values": {"mean_charges_e": {"Mg": 1.59, "Rh": -1.72, "Ga": 0.13}, "charges_of_unlike_sites_e": {"Rh1": -1.5, "Rh2": -1.82}, "mean_basin_volumes_Å3": {"Mg": 6.0, "Rh": 26.6, "Ga": 15.9}}, "ground_state": {"method": "r²SCAN", "program": "our DFT code", "energy_above_hull_meV_per_atom": 78, "magnetic_order": "none"}, "run_times": {"this_property": ["Our DFT code, r²SCAN single point with Bader charges (9 atoms, 768 k-points): 56 s on 4 vCPUs (Intel Xeon)."]}}